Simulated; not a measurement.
{"formula": "V2Mn", "space_group": "I4/mmm", "property": "relaxed structure and formation energy", "method": {"name": "r²SCAN", "program": "dft", "known_error": "On magnetic metals in our tests, it missed measured formation enthalpies by 0.08 eV per atom and volumes by 2% on average. Its competing phases and elements may have used any of our builds. Put on one zero, their energies agreed within 0.13 meV per atom in nine of ten, but about one magnetic run in fifty ended in another state."}, "notes": ["A learned potential took the relaxation's first steps, and DFT finished it. No distortion of lower symmetry was looked for, except any that an order of spins or orbitals brings, so the crystal may be unstable against one.", "The hull is built from a list of measured and predicted phases of these elements, in the same method. Most of those were relaxed by a learned potential and then loosely by DFT, which in a few left the potential's cell as it was.", "In our tests the cohesive energies of 22 transition metals missed by 0.4 eV per atom on average, and a compound carries its elements' errors in proportion.", "The states at the Fermi level are averaged over about 0.1 eV.", "The formation energy is relative to bcc V and antiferromagnetic δ-Mn (lower in r²SCAN than its usual form).", "Our list of phases has no other structure of this formula, so none was compared.", "r²SCAN can give a metal moments that are too large, or that the real one lacks, and can choose the wrong order."], "caution": "Some of these results are doubtful; see the notes after them.", "values": {"formation_energy_eV_per_atom": -0.136, "energy_above_hull_meV_per_atom": 13, "cohesive_energy_eV_per_atom": 4.33, "band_gap_eV": 0.0, "states_at_fermi_level_per_eV_per_atom": 0.49, "unenhanced_sommerfeld_coefficient_mJ_per_K2_per_mol_of_atoms": 1.16, "density_g_per_cm3": 7.02, "volume_Å3_per_atom": 12.37, "magnetic_order": "antiferromagnetic", "kind_of_order_is_decided_in_this_method": false, "net_moment_μB_per_formula_unit": 0.0, "dimensions_of_bonding": 3, "is_polar": false, "nearest_neighbours_Å": {"V–Mn": 2.5}, "neighbours": {"V": "5 Mn (4 at 2.50 and 1 at 3.00 Å) and 9 V (4 at 2.58, 1 at 2.85 and 4 at 2.90 Å)", "Mn": "10 V (8 at 2.50 and 2 at 3.00 Å) and 4 Mn at 2.90 Å"}, "lowest_mixture_of_other_formulas": [{"formula": "VMn", "space_group": "Pm-3m", "share_of_atoms": 0.667, "formation_energy_eV_per_atom": -0.224, "structure_is_from": "the Materials Project"}, {"formula": "V", "share_of_atoms": 0.333}], "energy_above_that_mixture_meV_per_atom": 13}, "structure": {"cell": {"a": 2.896, "c": 8.851}, "sites": [["V", "4e", 0, 0, 0.3388], ["Mn", "2a", 0, 0, 0]], "relaxed_in": "r²SCAN", "before_relaxation": {"source": "a calculated one from the Open Quantum Materials Database", "space_group": "I4/mmm", "cell": {"a": 2.877, "c": 8.782}, "sites": [["V", "4e", 0, 0, 0.3388], ["Mn", "2a", 0, 0, 0]]}}, "notes_on_the_results": {"notes": ["The relaxed crystal is itself among the listed phases, one from OQMD.", "The magnetic order is undecided, since the lowest states are too close to rank with confidence."]}, "run_times": {"relaxation_and_ground_state": ["The learned potential PET-OMat, first guess at the structure, which DFT may not use (3 atoms): 9 s on 4 vCPUs (Intel Xeon).", "r²SCAN single point, 3 runs (3 atoms, spin-polarised): from 6 s to 10 s (both of those: 243 k-points) on 4 vCPUs (AMD EPYC), summing to 25 s.", "r²SCAN relaxation, 5 runs: from 9 s (3 atoms, 972 k-points, 6 steps) to 26 s (6 atoms, 486 k-points, spin-polarised, 9 steps) on 4 vCPUs (AMD EPYC), summing to 92 s.", "r²SCAN relaxation, 5 runs (6 steps): from 12 s (3 atoms, 6,561 k-points) to 24 s (6 atoms, 3,200 k-points, spin-polarised) on 16 vCPUs (AMD EPYC), summing to 92 s.", "r²SCAN single point, 17 runs: from 4 s (3 atoms, 864 k-points, light settings) to 14 s (6 atoms, 576 k-points, spin-polarised, light settings) on 4 vCPUs (AMD EPYC), summing to 2.5 min.", "r²SCAN single point (6 atoms, 3,200 k-points, spin-polarised): 14 s on 16 vCPUs (AMD EPYC).", "r²SCAN single point with band energies (6 atoms, 3,200 k-points, bands at 256 k-points, spin-polarised): 19 s on 16 vCPUs (Intel Xeon).", "Together these used 52 vCPU-minutes."]}}